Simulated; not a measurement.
{"formula": "YAg6Ga2", "space_group": "P4/mmm", "property": "relaxed structure and formation energy", "method": {"name": "r²SCAN", "program": "dft", "known_error": "On alloys and other crystals with few anions or none in our tests, it missed measured formation enthalpies by 0.05 eV per atom and volumes by 1.5% on average. Its competing phases and elements may have used any of our builds. Put on one zero, their energies agreed within 0.13 meV per atom in nine of ten, but about one magnetic run in fifty ended in another state."}, "notes": ["A learned potential took the relaxation's first steps, and DFT finished it. No distortion of lower symmetry was looked for, except any that an order of spins or orbitals brings, so the crystal may be unstable against one.", "The hull is built from a list of measured and predicted phases of these elements, in the same method. Most of those were relaxed by a learned potential and then loosely by DFT, which in a few left the potential's cell as it was.", "In our tests the cohesive energies of 22 transition metals missed by 0.4 eV per atom on average, and a compound carries its elements' errors in proportion.", "The states at the Fermi level are averaged over about 0.1 eV.", "A label such as Ag1 counts that element's sites, in the structure's order.", "The formation energy is relative to hcp Y (ferromagnetic in r²SCAN, unlike the real metal; the moments lower that metal by about 40 meV per Y atom), fcc Ag and α-Ga.", "Our list of phases has no other structure of this formula, so none was compared."], "structure": {"cell": {"a": 4.186, "c": 9.532}, "sites": [["Y", "1a", 0, 0, 0], ["Ag", "1b", 0, 0, 0.5], ["Ag", "1d", 0.5, 0.5, 0.5], ["Ag", "4i", 0, 0.5, 0.2888], ["Ga", "2h", 0.5, 0.5, 0.1252]], "relaxed_in": "r²SCAN", "before_relaxation": {"source": "a calculated one from the Alexandria database", "space_group": "P4/mmm", "cell": {"a": 4.223, "c": 9.643}, "sites": [["Y", "1a", 0, 0, 0], ["Ag", "1b", 0, 0, 0.5], ["Ag", "1d", 0.5, 0.5, 0.5], ["Ag", "4i", 0, 0.5, 0.2877], ["Ga", "2h", 0.5, 0.5, 0.1251]]}}, "values": {"formation_energy_eV_per_atom": -0.205, "energy_above_hull_meV_per_atom": 53, "cohesive_energy_eV_per_atom": 3.21, "band_gap_eV": 0.0, "states_at_fermi_level_per_eV_per_atom": 0.4, "unenhanced_sommerfeld_coefficient_mJ_per_K2_per_mol_of_atoms": 0.94, "density_g_per_cm3": 8.71, "volume_Å3_per_atom": 18.56, "magnetic_order": "none", "dimensions_of_bonding": 3, "is_polar": false, "nearest_neighbours_Å": {"Ga–Ga": 2.39, "Ag–Ga": 2.61, "Ag–Ag": 2.9, "Y–Ga": 3.19}, "neighbours": {"Y": "8 Ga at 3.19 Å and 8 Ag at 3.46 Å", "Ag1": "12 Ag (8 at 2.90 and 4 at 2.96 Å) [cuboctahedron]", "Ag2": "12 Ag (8 at 2.90 and 4 at 2.96 Å) [cuboctahedron]", "Ag3": "2 Ga at 2.61 Å (107° apart), 8 Ag (4 at 2.90 and 4 at 2.96 Å) and 2 Y at 3.46 Å [cuboctahedron]", "Ga": "1 Ga at 2.39 Å, 4 Ag at 2.61 Å and 4 Y at 3.19 Å"}, "lowest_mixture_of_other_formulas": [{"formula": "Ag", "share_of_atoms": 0.667}, {"formula": "YGa2", "space_group": "P6/mmm", "share_of_atoms": 0.333, "formation_energy_eV_per_atom": -0.773, "structure_is_from": "the Materials Project"}], "energy_above_that_mixture_meV_per_atom": 53}, "notes_on_the_results": {"notes": ["No lower state came from starting with parallel or opposed spins."]}, "run_times": {"relaxation_and_ground_state": ["The learned potential PET-MAD, first guess at the structure, which DFT may not use (9 atoms): 8 s on 4 vCPUs (AMD EPYC).", "r²SCAN single point, 10 runs: from 9 s (9 atoms, 196 k-points, light settings) to 34 s (18 atoms, 98 k-points, spin-polarised, light settings) on 4 vCPUs (AMD EPYC), summing to 2.9 min.", "r²SCAN single point (18 atoms, 128 k-points, spin-polarised, light settings): 17 s on 16 vCPUs (AMD EPYC).", "r²SCAN relaxation (9 atoms, 256 k-points, 4 steps): 21 s on 4 vCPUs (AMD EPYC).", "r²SCAN single point with band energies (9 atoms, 256 k-points, bands at 144 k-points): 11 s on 16 vCPUs (AMD EPYC).", "Together these used 21 vCPU-minutes."]}}